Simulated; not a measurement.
{"formula": "InAl7N8", "space_group": "Cm", "property": "a dopant's or impurity's charge states, levels and formation energy", "of": {"defect": "interstitial Cl"}, "series": ["Guests between the atoms in InAl7N8 (Cm)", "Cl between the atoms in different crystals"], "results": {"r²SCAN": {"method": {"name": "r²SCAN supercell at one k-point, searched from several starting structures in PBEsol, with more supplied afterwards, corrected for its size, and set against HSE06's band edges, with the energies of the states that are stable or nearly so from a larger supercell of 128 atoms", "program": "VASP 6.6.1 for the supercells and the alignment of the band edges, and our DFT code for the host's permittivities, gap in HSE06 and competing phases, with our own scripts for the search, the relaxations and the size correction", "known_error": "As it's run here, against 10 measured levels of interstitials (all in Si or Ge), this method was 0.08 eV off on average, or 7% of the gap (18% at worst), where guessing mid-gap is 27% off. Any that it didn't find in the gap (2) count as at its edge. That passed our mark. The tests of the method as it's run here weren't blind: the calculation, and our rules for which values count, were refined after results on those cases had been seen, though nothing was fitted to them. Formation energies were checked only for 8 interstitial 3d metals in Si, and were 0.43 eV (16%) from measured ones on average, and mostly too low.", "formation_energies": "They are VASP's, all lowered by 0.01 eV, which is our DFT code's difference from it on single points at a charge of +1, each with its own elements. That is because VASP's PAW files here are lighter."}, "values": {"host_band_gap_in_HSE06_eV": 4.53, "stable_charges": [3, 2, 1, 0, -1], "further_charges_may_be_stable": true, "transition_levels": [{"charges": "+3/+2", "above_valence_band_eV": 0.9, "below_conduction_band_eV": 3.63}, {"charges": "+2/+1", "above_valence_band_eV": 1.52, "below_conduction_band_eV": 3.01}, {"charges": "+1/0", "above_valence_band_eV": 3.11, "below_conduction_band_eV": 1.42}, {"charges": "0/-1", "above_valence_band_eV": 3.33, "below_conduction_band_eV": 1.2}], "formation_energy_with_fermi_level_at_valence_band_top_eV": {"+3": 2.27, "+2": 3.17, "+1": 4.69, "0": 7.8, "-1": 11.13}, "formation_energy_with_fermi_level_in_mid_gap_eV": 6.96, "growth_for_these_energies": {"chemical_potentials_from_elements_at_0_K_eV": {"Cl": -1.95}, "in_equilibrium_with": ["the phases into which the crystal would decompose, in its place", "elemental In", "solid InN from the Materials Project", "solid In₇Cl₉ from the Materials Project"]}, "unpaired_electrons": {"+3": 2, "+2": 1, "+1": 0, "0": 1, "-1": 0}, "capture_of_a_carrier": {"charge_before": -1, "captures": "hole", "zero_phonon_line_eV": 3.33, "relaxation_energy_eV": 0.85, "mean_phonon_energy_meV": 64, "huang_rhys_factor": 13.2, "classical_barrier_to_nonradiative_capture_eV": 1.82, "emission_peak_if_radiative_eV": 2.48, "emission_width_at_300_K_eV": 0.6}}, "bader_charges": {"method": "Bader's partition of r²SCAN's density in our DFT code, on VASP's structures and spins, in units of e. They are usually much smaller than formal charges.", "by_the_cell's_charge": {"+3": {"guest": -0.95, "nearest_neighbours": [{"element": "Al", "count": 4, "mean_charge": 2.5, "in_the_perfect_crystal": 2.5}, {"element": "N", "count": 1, "mean_charge": -0.94, "in_the_perfect_crystal": -2.48}]}, "+2": {"guest": -0.95, "nearest_neighbours": [{"element": "Al", "count": 4, "mean_charge": 2.5, "in_the_perfect_crystal": 2.5}, {"element": "N", "count": 1, "mean_charge": -1.16, "in_the_perfect_crystal": -2.48}]}, "+1": {"guest": -0.36, "nearest_neighbours": [{"element": "N", "count": 1, "mean_charge": -1.59, "in_the_perfect_crystal": -2.48}]}, "0": {"guest": -0.83, "nearest_neighbours": [{"element": "Al", "count": 3, "mean_charge": 2.51, "in_the_perfect_crystal": 2.5}, {"element": "N", "count": 1, "mean_charge": -1.85, "in_the_perfect_crystal": -2.48}]}, "−1": {"guest": -1.0, "nearest_neighbours": [{"element": "In", "count": 1, "mean_charge": 1.59, "in_the_perfect_crystal": 1.54}, {"element": "Al", "count": 4, "mean_charge": 2.5, "in_the_perfect_crystal": 2.5}, {"element": "N", "count": 2, "mean_charge": -2.36, "in_the_perfect_crystal": -2.49}]}}}, "second_code": {"method": "Our DFT code repeated the stable states in r²SCAN as single points on VASP's structures and spins, with its own PAW files and its own energies of the elements. It then searched each for a lower electronic state, with the spin free and the atoms held. The structures, the band edges, any change in a larger supercell and any hydrogen-like estimate are taken from the first calculation, so those aren't checked.", "levels_above_valence_band": {"(+3/+2)": {"VASP_eV": 0.9, "dft_eV": 0.94, "difference_as_percent_of_the_gap": 0.8}, "(+2/+1)": {"VASP_eV": 1.52, "dft_eV": 1.58, "difference_as_percent_of_the_gap": 1.3}, "(+1/0)": {"VASP_eV": 3.11, "dft_eV": 3.1, "difference_as_percent_of_the_gap": -0.3}, "(0/−1)": {"VASP_eV": 3.33, "dft_eV": 3.3, "difference_as_percent_of_the_gap": -0.7}}, "formation_energy_from_the_elements_in_mid_gap": {"VASP_eV": 5.02, "dft_eV": 5.0, "difference_as_percent": -0.3}, "search_by_charge": {"+3": "It found no state more than 0.05 eV lower.", "+2": "It found no state more than 0.05 eV lower.", "+1": "It found no state more than 0.05 eV lower.", "0": "It found no state more than 0.05 eV lower.", "−1": "It found no state more than 0.05 eV lower."}}, "g0w0": {"method": "Our DFT code ran G₀W₀ from r²SCAN, without spin–orbit coupling, on the host's own cell, with a k-mesh of 3×3×3, and on the defect's closed shells, with the supercell's 64 sites and one k-point. A closed shell's quasiparticle gives the level with the atoms held, and our own code corrects that for the cell's size, taking its charge as a point. VASP's energy of the relaxation that follows is added where an electron leaves, and subtracted where one arrives. A level that takes several electrons at once is the mean of its steps. These levels weren't converged in the cell's size or checked against measurements, and a d or f level can depend strongly on the functional from which G₀W₀ starts.", "host's_gap_eV": 5.17, "levels": {"(+1/0)": {"r²SCAN's_level_as_percent_of_HSE06's_gap": 69, "G₀W₀'s_level_above_its_valence_band_eV": 3.47, "as_percent_of_its_gap": 67, "steps": [{"from_charge": 1, "to_charge": 0, "G₀W₀'s_level_with_the_atoms_held_eV": 5.33, "r²SCAN's_relaxation_energy_in_the_first_supercell_eV": 2.01, "change_in_a_larger_supercell_eV": 0.15}]}, "(0/−1)": {"r²SCAN's_level_as_percent_of_HSE06's_gap": 73, "G₀W₀'s_level_above_its_valence_band_eV": 3.4, "as_percent_of_its_gap": 66, "steps": [{"from_charge": -1, "to_charge": 0, "G₀W₀'s_level_with_the_atoms_held_eV": 2.2, "r²SCAN's_relaxation_energy_in_the_first_supercell_eV": 0.93, "change_in_a_larger_supercell_eV": 0.26}]}}}}, "HSE06": {"method": {"name": "HSE06 supercell at one k-point, with the atoms relaxed from where r²SCAN left them after a search in PBEsol, and from the structures that were supplied afterwards, and corrected for its size, with r²SCAN's changes of energy in a larger supercell of 128 atoms", "program": "Our DFT code, after the semilocal runs in VASP 6.6.1, with our own scripts for the search, the relaxations and the size correction", "known_error": "As it's run here, against 9 measured levels of interstitials (all in Si or Ge), this method was 0.13 eV off on average, or 12% of the gap (28% at worst), where guessing mid-gap is 26% off. Any that it didn't find in the gap (2) count as at its edge. That missed our pass mark, since it lacked over a fifth of the levels. It gave no value for 1 more. The tests of the method as it's run here weren't blind: the calculation, and our rules for which values count, were refined after results on those cases had been seen, though nothing was fitted to them."}, "values": {"host_band_gap_eV": 4.54, "stable_charges": [3, 2, 1, -1], "further_charges_may_be_stable": true, "transition_levels": [{"charges": "+3/+2", "above_valence_band_eV": 0.8, "below_conduction_band_eV": 3.74}, {"charges": "+2/+1", "above_valence_band_eV": 1.54, "below_conduction_band_eV": 3.0}, {"charges": "+1/-1", "above_valence_band_eV": 3.18, "below_conduction_band_eV": 1.36}]}}, "DD-RSH-CAM": {"method": {"name": "DD-RSH-CAM supercell at one k-point, with the atoms relaxed from where r²SCAN left them after a search in PBEsol, and from the structures that were supplied afterwards, and corrected for its size, with r²SCAN's changes of energy in a larger supercell of 128 atoms", "program": "Our DFT code, after the semilocal runs in VASP 6.6.1, with our own scripts for the search, the relaxations and the size correction", "known_error": "As it's run here, against 9 measured levels of interstitials (all in Si or Ge), this method was 0.23 eV off on average, or 20% of the gap (54% at worst), and mostly too high, where guessing mid-gap is 26% off. Any that it didn't find in the gap (2) count as at its edge. That missed our pass mark, since it lacked over a fifth of the levels. It gave no value for 1 more. The tests of the method as it's run here weren't blind: the calculation, and our rules for which values count, were refined after results on those cases had been seen, though nothing was fitted to them."}, "values": {"host_band_gap_eV": 5.22, "stable_charges": [3, 2, 1, -1], "further_charges_may_be_stable": true, "transition_levels": [{"charges": "+3/+2", "above_valence_band_eV": 1.41, "below_conduction_band_eV": 3.8}, {"charges": "+2/+1", "above_valence_band_eV": 2.24, "below_conduction_band_eV": 2.97}, {"charges": "+1/-1", "above_valence_band_eV": 3.74, "below_conduction_band_eV": 1.48}]}}}, "agreement": "The functionals r²SCAN, HSE06 and DD-RSH-CAM agree that this defect can turn positive (a donor level) or negative (an acceptor level), but not on its charges: in r²SCAN it is stable at a charge of +3, +2, +1, 0 and −1; in HSE06 and DD-RSH-CAM at +3, +2, +1 and −1. A level counts here however deep it is, and needn't dope the crystal. Further charges may be stable in each. Of the levels that can be compared, (+3/+2) differs most: r²SCAN, HSE06 and DD-RSH-CAM put it 20%, 18% and 27% of the way up their gaps, and differ by 9% of the gap. These results aren't independent: they share the structures that were supplied, the hybrids otherwise start from r²SCAN's structures and spins, or from each other's, and try no other charge, and r²SCAN takes HSE06's band edges.", "formation_energy_from_the_elements_in_mid_gap": {"about": "The guest comes from its element at 0 K, and any atom that it replaces returns to its own, so no compound limits their chemical potentials. The Fermi level is in the middle of HSE06's gap, and each method has its own lowest charge there. The elements have r²SCAN's structures and magnetic orders in each method, but for weak moments and moves worth under 0.05 eV, and any change that r²SCAN found in a larger supercell is added in each. Unless it's noted otherwise, the r²SCAN and rev-vdW-DF2 values are VASP's, shifted by our DFT code's difference from it on single points in r²SCAN. The HSE06 value comes from the same code and supercells as its levels, with no dispersion forces. The rev-vdW-DF2 value comes from single points in VASP on r²SCAN's structures and spins, at each charge within 0.5 eV of the lowest in r²SCAN. HSE06's and rev-vdW-DF2's formation energies haven't been checked against measurements.", "r²SCAN": {"program": "VASP, shifted towards our DFT code", "charge": 1, "energy_eV": 5.0}, "HSE06": {"program": "our DFT code", "charge": 1, "energy_eV": 5.04, "by_charge_with_fermi_level_at_valence_band_top_eV": {"+3": 0.43, "+2": 1.23, "+1": 2.77, "−1": 9.12}}, "rev-vdW-DF2": {"program": "VASP, shifted towards our DFT code", "charge": 1, "energy_eV": 4.98}, "agreement": {"on_the_sign": "they agree", "spread_eV": 0.06, "spread_as_percent_of_the_mean_size": 1}}, "explaining_quantities": {"about": "These are for the first supercell, and the charges that came out stable, except those whose energy is only an estimate. Each functional relaxes from the last one's structure, and stops once it's predicted to gain under 8 meV more (16 in r²SCAN, after its first step), so distances may be a few hundredths of an Å off its own minimum, or still the last one's. One k-point can split bonds that should be equal, by as much as 6% for a soft centre in a narrow gap, and so a splitting of that size doesn't show a real distortion. A guest's move off its site may be false too. Orbitals are Kohn–Sham ones at the supercell's one k-point, which misses the band edges, and count from that functional's own valence-band top with no correction for the cell's charge, so they aren't transition levels. The nearest atoms needn't all be bonded.", "host_band_edges_on_r²SCAN's_structure_with_the_mean_potentials_aligned": {"r²SCAN": {"valence_band_top_eV": 0.0, "conduction_band_bottom_eV": 3.81}, "HSE06": {"valence_band_top_eV": -0.63, "conduction_band_bottom_eV": 3.9}}, "host_static_permittivity_in_r²SCAN_principal_values": [8.3, 8.3, 9.5], "r²SCAN": {"moments_and_shares": "within VASP's atomic spheres", "by_charge": {"+3": {"nearest_atoms_Å": {"Al": [2.31, 2.32, 2.34, 2.75], "N": [2.74]}, "largest_move_of_a_host_atom_Å": 2.74, "the_cell's_moment_μB": 2, "moment_on_the_guest_μB": 0.02, "highest_filled_orbital": {"eV": -0.03, "percent_on_the_guest": 2}, "lowest_empty_orbital": {"eV": 1.68, "percent_on_the_guest": 0}}, "+2": {"nearest_atoms_Å": {"Al": [2.32, 2.33, 2.34, 2.72], "N": [2.79]}, "largest_move_of_a_host_atom_Å": 2.82, "the_cell's_moment_μB": 1, "moment_on_the_guest_μB": 0.01, "highest_filled_orbital": {"eV": 0.78, "percent_on_the_guest": 0}, "lowest_empty_orbital": {"eV": 2.34, "percent_on_the_guest": 2}}, "+1": {"nearest_atoms_Å": {"N": [1.7, 2.35], "Al": [2.2, 2.23]}, "largest_move_of_a_host_atom_Å": 0.98, "the_cell's_moment_μB": 0, "highest_filled_orbital": {"eV": -0.18, "percent_on_the_guest": 2}, "lowest_empty_orbital": {"eV": 4.24, "percent_on_the_guest": 25}}, "0": {"nearest_atoms_Å": {"N": [2.08, 2.56], "Al": [2.09, 2.37, 2.43]}, "largest_move_of_a_host_atom_Å": 1.0, "the_cell's_moment_μB": 1, "moment_on_the_guest_μB": 0.15, "highest_filled_orbital": {"eV": 1.28, "percent_on_the_guest": 24}, "lowest_empty_orbital": {"eV": 2.83, "percent_on_the_guest": 20}}, "-1": {"nearest_atoms_Å": {"Al": [2.07, 2.37, 2.43, 2.56], "N": [2.31, 2.52], "In": [2.57]}, "largest_move_of_a_host_atom_Å": 1.03, "the_cell's_moment_μB": 0, "highest_filled_orbital": {"eV": 1.79, "percent_on_the_guest": 15}, "lowest_empty_orbital": {"eV": 4.66, "percent_on_the_guest": 0}}}}, "HSE06": {"moments_and_shares": "Hirshfeld's and Voronoi's, in our DFT code", "by_charge": {"+3": {"nearest_atoms_Å": {"Al": [2.32, 2.33, 2.35, 2.75], "N": [2.75]}, "largest_move_of_a_host_atom_Å": 2.75, "the_cell's_moment_μB": 2, "moment_on_the_guest_μB": 0.03, "highest_filled_orbital": {"eV": -0.08, "percent_on_the_guest": 2}, "lowest_empty_orbital": {"eV": 2.74, "percent_on_the_guest": 0}}, "+2": {"nearest_atoms_Å": {"Al": [2.33, 2.34, 2.35, 2.72], "N": [2.81]}, "largest_move_of_a_host_atom_Å": 2.84, "the_cell's_moment_μB": 1, "moment_on_the_guest_μB": 0.02, "highest_filled_orbital": {"eV": 0.75, "percent_on_the_guest": 0}, "lowest_empty_orbital": {"eV": 3.39, "percent_on_the_guest": 3}}, "+1": {"nearest_atoms_Å": {"N": [1.65, 2.44], "Al": [2.25, 2.25]}, "largest_move_of_a_host_atom_Å": 0.93, "the_cell's_moment_μB": 0, "highest_filled_orbital": {"eV": -0.06, "percent_on_the_guest": 10}, "lowest_empty_orbital": {"eV": 5.23, "percent_on_the_guest": 6}}, "-1": {"nearest_atoms_Å": {"Al": [2.08, 2.37, 2.44, 2.57], "N": [2.3, 2.52], "In": [2.58]}, "largest_move_of_a_host_atom_Å": 1.03, "the_cell's_moment_μB": 0, "highest_filled_orbital": {"eV": 1.81, "percent_on_the_guest": 15}, "lowest_empty_orbital": {"eV": 5.45, "percent_on_the_guest": 1}}}}, "DD-RSH-CAM": {"moments_and_shares": "Hirshfeld's and Voronoi's, in our DFT code", "by_charge": {"+3": {"nearest_atoms_Å": {"Al": [2.32, 2.33, 2.36, 2.77], "N": [2.77]}, "largest_move_of_a_host_atom_Å": 2.76, "the_cell's_moment_μB": 2, "moment_on_the_guest_μB": 0.02, "highest_filled_orbital": {"eV": -0.24, "percent_on_the_guest": 1}, "lowest_empty_orbital": {"eV": 3.9, "percent_on_the_guest": 0}}, "+2": {"nearest_atoms_Å": {"Al": [2.34, 2.35, 2.35, 2.74], "N": [2.82]}, "largest_move_of_a_host_atom_Å": 2.85, "the_cell's_moment_μB": 1, "moment_on_the_guest_μB": 0.02, "highest_filled_orbital": {"eV": 0.75, "percent_on_the_guest": 0}, "lowest_empty_orbital": {"eV": 4.54, "percent_on_the_guest": 3}}, "+1": {"nearest_atoms_Å": {"N": [1.65, 2.47], "Al": [2.26, 2.28]}, "largest_move_of_a_host_atom_Å": 0.91, "the_cell's_moment_μB": 0, "highest_filled_orbital": {"eV": -0.02, "percent_on_the_guest": 10}, "lowest_empty_orbital": {"eV": 6.0, "percent_on_the_guest": 4}}, "-1": {"nearest_atoms_Å": {"Al": [2.08, 2.37, 2.44, 2.57], "N": [2.3, 2.52], "In": [2.57]}, "largest_move_of_a_host_atom_Å": 1.02, "the_cell's_moment_μB": 0, "highest_filled_orbital": {"eV": 1.81, "percent_on_the_guest": 15}, "lowest_empty_orbital": {"eV": 6.23, "percent_on_the_guest": 1}}}}}, "structure": {"host": {"relaxed_in": "r²SCAN", "relaxed_by": "our DFT code", "cell": {"a": 10.17, "b": 6.315, "c": 7.464, "beta": 132.77}, "sites": [["In", "2a", 0, 0, 0], ["Al", "2a", 0.0872, 0, 0.6678], ["Al", "2a", 0.5008, 0, 0.0076], ["Al", "2a", 0.5767, 0, 0.6676], ["Al", "4b", 0.2497, 0.2528, 0.5039], ["Al", "4b", 0.3373, 0.2498, 0.1753], ["N", "2a", 0.2086, 0, 0.0022], ["N", "2a", 0.277, 0, 0.6695], ["N", "2a", 0.6919, 0, 0.0059], ["N", "2a", 0.7506, 0, 0.6437], ["N", "4b", 0.0273, 0.2674, 0.1858], ["N", "4b", 0.439, 0.2528, 0.5054]], "starting_structure": "an ordered model of a disordered alloy, made by putting other elements into a structure from the Materials Project or the Crystallography Open Database and relaxing it with the learned potential PET-OMat"}, "defect_in_r²SCAN": {"supercell_vectors_Å": [[-5.07, 6.315, 5.478], [5.07, 6.315, -5.478], [-5.1, 6.315, -5.481]], "the_16_nearest_atoms_from_the_guest_by_charge_Å": {"+3": [["Al", 0.79, 1.86, 1.11], ["Al", 0.78, -1.89, 1.1], ["Al", 0.68, -0.03, -2.24], ["N", -2.2, -0.54, -1.55], ["Al", -2.74, -0.1, 0.22], ["N", -0.01, 1.57, 2.75], ["N", -0.01, -1.59, 2.74], ["N", 0.21, 3.16, -0.02], ["N", 0.2, -3.18, -0.06], ["In", 3.18, -0.01, -0.05], ["N", -2.66, 1.5, 1.01], ["N", -0.03, 1.59, -2.81], ["N", 2.52, -0.02, -2.04], ["N", 2.61, 1.67, 0.99], ["N", 2.6, -1.71, 0.98], ["N", 0.05, -1.67, -2.84]], "+2": [["Al", 0.84, 1.85, 1.13], ["Al", 0.81, -1.89, 1.11], ["Al", 0.7, -0.05, -2.24], ["Al", -2.71, -0.06, 0.09], ["N", -2.19, -0.73, -1.57], ["N", 0.24, 3.15, 0.0], ["N", 0.04, 1.57, 2.77], ["N", 0.02, -1.59, 2.76], ["N", 0.23, -3.18, -0.04], ["N", -2.63, 1.48, 1.06], ["In", 3.21, -0.03, -0.07], ["N", 0.0, 1.58, -2.8], ["N", 2.54, -0.02, -2.04], ["N", 2.65, 1.66, 0.99], ["N", 2.63, -1.71, 0.99], ["N", -2.67, -1.58, 1.12]], "+1": [["N", 1.52, 0.0, 0.77], ["Al", -2.11, 0.0, 0.59], ["Al", 1.54, 0.0, -1.61], ["N", -1.89, 0.0, -1.4], ["Al", 1.63, -1.69, 1.59], ["Al", 1.63, 1.7, 1.59], ["N", 0.8, -1.6, -2.28], ["N", 0.8, 1.61, -2.28], ["N", -1.97, -1.53, 1.59], ["N", -1.97, 1.54, 1.59], ["Al", -1.17, -1.59, -2.25], ["Al", -1.17, 1.6, -2.25], ["In", -1.1, -3.08, 0.51], ["In", -1.1, 3.08, 0.51], ["N", 1.02, -3.11, 0.53], ["N", 1.02, 3.11, 0.53]], "0": [["N", 1.94, 0.65, 0.38], ["Al", -2.0, 0.51, 0.32], ["Al", 1.67, 0.55, -1.58], ["Al", 1.77, -1.06, 1.28], ["N", -1.85, 0.57, -1.68], ["N", -1.95, -1.05, 1.42], ["In", -0.97, -2.56, 0.34], ["Al", -1.03, -1.01, -2.43], ["N", 0.96, -1.04, -2.46], ["N", 1.19, -2.6, 0.31], ["N", -1.82, 2.04, 1.34], ["Al", 1.79, 2.23, 1.33], ["N", 0.93, -1.01, 3.01], ["N", 0.91, 2.11, -2.41], ["Al", -1.03, -1.02, 3.02], ["Al", -1.05, 2.12, -2.44]], "-1": [["Al", -1.9, 0.69, 0.45], ["N", 2.08, 0.88, 0.52], ["Al", 1.78, 0.76, -1.37], ["Al", 1.85, -0.79, 1.37], ["N", -1.78, 0.82, -1.57], ["Al", -0.92, -0.79, -2.25], ["In", -0.87, -2.36, 0.5], ["N", -1.87, -0.86, 1.59], ["N", 1.09, -0.84, -2.35], ["N", 1.31, -2.41, 0.45], ["N", -1.71, 2.23, 1.47], ["N", -1.6, -2.37, -1.47], ["Al", 1.73, -2.39, -1.39], ["N", 1.03, -0.79, 3.13], ["N", 1.01, 2.32, -2.26], ["Al", -0.93, -0.82, 3.17]]}}}, "notes": {"on all the methods": ["Charges from +3 to −3 were calculated, in a supercell of 64 atoms whose images lie 9.8 Å apart. There, at one mean-value k-point, away from Γ, VASP relaxed 114 defect structures with PBEsol, and then, with r²SCAN, the best at each charge that the defect held. A relaxation stops, often at its first step in the second functional, once it is predicted to gain under 4 meV more in the first or 8 meV in the second (16 after its first step), and that gain is counted. One that runs out of steps may have up to 50 meV left. The size correction (after Kumagai and Oba) uses a static permittivity of 8.3 to 9.5 by axis. Of the structures in PBEsol, 36 began from random places, at charges of +1, 0 and −1. Where PBEsol left other forms near the best there, the lowest few were relaxed in r²SCAN too. Last, four in PBEsol began from the best structure of a nearby charge, which led to a lower state at a charge of +1. That stage, with its finds carried to nearby charges, lowered the first supercell's own state by 0.10 eV at +1. Since the first supercell's size can decide between close structures, four more of them, at charges of +1, 0 and −1, were relaxed in r²SCAN in a larger one too. No clearly lower state came of that. After all that, two more structures were supplied, since other runs of ours suggested a lower state or a further stable charge. At +3 and +2 there were two that we had reached by relaxations, at this charge or others, from a starting structure with the guest in a host atom's place and that atom beside it. Each was relaxed in r²SCAN in the first supercell and, if it was sound there, in the larger one, which decides. At +3 and +2 it gave the only state that the defect holds by itself in r²SCAN. This study's search in PBEsol hadn't reached +3 and +2. Each form that we had reached so was also tried in PBEsol at any nearby charge where it seemed promising, and only the best were supplied.", "But for what was supplied, only its likeliest places and some random ones were calculated, so a lower one may have been missed.", "A guest that takes a host atom's site, and leaves that atom between the others, can count as this defect too, but the search often misses such forms. The values aren't compared with those of the two as separate defects, which may cost less.", "At a charge of +3 and +2 it has in effect taken one N's site in the first supercell, so the atom without a site is the host's.", "Only the nearest neighbours are listed, so longer bonds may be left out.", "Every value leaves out spin–orbit coupling, which in r²SCAN hardly changes the host's gap.", "The host was relaxed with its symmetry kept. On a coarser k-mesh that both codes took, VASP's gap with the supercell's PAW files differs from our DFT code's in HSE06 by −0.011 eV (−0.2%), and in DD-RSH-CAM by −0.041 eV (−0.8%). The conduction-band bottom is set by our DFT code's gap, so depths below it from VASP's cells would change by as much against VASP's own.", "DD-RSH-CAM's share of exact exchange comes from the electronic permittivity in r²SCAN, and wasn't made self-consistent. Fitted to the screening in the random-phase approximation on r²SCAN's bands, its inverse range is 1.43 Å⁻¹.", "The search can still miss a lower structure. In 91 settled defects of a random sample, twelve further random starting structures at each charge that they held lowered the least energy at some Fermi level by over 0.1 eV in 11, in r²SCAN's first supercell. The median of those falls was 0.4 eV (17% of the gap), and the largest 1.9 eV. Counting unstable charges too, 27 of 424 states fell by over 0.1 eV. This record's values include no such further random structures.", "At a charge of +1, the search's last stage replaced its earlier state, for a gain of under 0.5 eV. That earlier state could still be the lower in a larger supercell or a hybrid.", "To scale any error here, 0.1 eV is 2.2% of this crystal's gap in HSE06. The tests and other runs of ours that the methods' notes cite mostly used earlier builds of the programs."], "on r²SCAN": ["Aligned by the mean electrostatic potential, HSE06's valence-band top lies 0.63 eV below r²SCAN's, and its conduction-band bottom 0.09 eV above r²SCAN's, whose gap is 3.81 eV with the supercell's settings. Unless it is said below, a deep level stays put while those edges move, so its depth changes by that edge's shift.", "With r²SCAN, VASP also relaxed the states that are stable or nearly so in a larger supercell, of 128 atoms whose images lie 12.0 Å apart, and corrected them likewise. That changed their energies by −0.06 eV at +3, −0.03 eV at +2, +0.10 eV at +1, +0.26 eV at 0 and +0.52 eV at −1. The results include those changes, while the structures are the first cell's. Any other charge takes the change of the nearest one that was repeated. Counting from the valence-band top, the first cell alone gave (+3/+2) at 0.87 eV; (+2/+1) at 1.38 eV; (+1/0) at 2.96 eV; (0/−1) at 3.07 eV. A still larger cell might move (+2/+1), (+1/0), (0/−1) and the formation energy by up to as much again, either way.", "At a charge of −1, it has 4 Al at 2.07 to 2.56 Å, 2 N at 2.31 to 2.52 Å and 1 In at 2.57 Å, and one N atom has moved 1.0 Å away from it. At a charge of 0, with one unpaired electron and 53% of the atoms' spin on one N, it has 1 N at 2.08 Å and 3 Al at 2.09 to 2.43 Å, and one N atom has moved 1.0 Å away from it. At a charge of +1, it has 1 N at 1.70 Å, and one Al atom has moved 1.0 Å away from it. At a charge of +2, with one unpaired electron and 83% of the atoms' spin on two N, it has 4 Al at 2.32 to 2.72 Å and 1 N at 2.79 Å, and one N atom has moved 2.8 Å away from it, and two N have formed a bond of 1.39 Å. At a charge of +3, with two unpaired electrons and 82% of the atoms' spin on two N, it has 4 Al at 2.31 to 2.75 Å and 1 N at 2.74 Å, and one N atom has moved 2.7 Å away from it, and two N have formed a bond of 1.29 Å.", "By these energies the crystal can't form from N₂ at 1000 K and 1 bar (−1.03 eV for N), so, of the growths that its competing phases allow, the one that needs the least of that gas is taken, whether or not it is the best. These energies put the crystal 45 meV per atom above its competing phases of other formulas, so it is taken as level with them, which narrows the chemical potentials' range or fixes them. From its element at 0 K, whatever else that would form, it costs 1.95 eV less.", "At a charge of −1 the defect can capture a hole from the valence-band top, which frees 3.33 eV. The atoms then move, by 2.1 amu^½ Å in mass-weighted distance, and give 0.85 eV to phonons, so the emission peaks at 2.48 eV. That relaxation includes its change of −0.08 eV from the first supercell to the larger one in r²SCAN, since that cell changed the two charges' energies unequally. Of the first supercell's 0.93 eV, 0.22 eV is the correction for the cell's size, mostly for the ions' polarisation beyond it. The motion and its forces are only those within the cell. By the forces that set off that motion, the phonons' mean energy is 64 meV, and so the Huang–Rhys factor is 13. That makes the band 0.55 eV wide at half its height in the cold, and 0.60 eV at 300 K. The two states' parabolas cross 1.8 eV up, which is the classical barrier to capture without light. Any error in HSE06's gap passes into these energies. Stiff modes rule the phonons' mean energy, so the Huang–Rhys factor is a lower bound. In our tests of an earlier version of this method in GaN, emission peaks were 0.15 to 0.9 eV too low, or 4 to 26% of its gap.", "The study stops at a charge of +3, though the defect may have more electrons to lose. So a level may be missing, and the formation energy too high where the Fermi level is low.", "With the Fermi level at the valence-band top, the formation energy is 16.77 eV at a charge of −2 and 21.75 eV at −3. By these runs those charges are never stable, and in a larger cell the defect may not keep them.", "The size correction reaches 2.7 eV in the first supercell, so the energy at a charge of +3 is less sure. The charge 0 is stable by only 0.11 eV, which is within this method's error, so it may not be stable at all. HSE06 often makes so wide a gap too narrow, by a few tenths of an eV or, in the widest, by over 2 eV, so levels may lie further from one edge or both than is given, and one just inside the true gap may be missed. The edges' error also passes into the formation energies of charged states, and of those with a shallow or localised carrier.", "The chemical potentials rest on energies at 0 K in r²SCAN, by our DFT code, of the elements, the host and any competing phases, each relaxed within its symmetry and searched for lower magnetic states in small cells. Those phases were picked from lists of known and predicted crystals by earlier calculations and learned potentials' estimates, so one may have been missed. Unmeasured cells that seem to be only the host with a little of the guest weren't counted.", "At a charge of −1 the larger supercell changed the energy by far more than is usual, so the two cells may have relaxed to different structures, and the energies and levels there are less sure."], "on HSE06": ["Our DFT code then relaxed the perfect cell and seven of the defect's structures in HSE06, on the same lattice. The perfect cell's atoms moved by up to 0.01 Å, which gained 0.01 eV, and the defect's structures were given the same moves beforehand. The valence-band top and the gap of 4.54 eV are HSE06's by our DFT code for the crystal's own cell, whose atoms were relaxed likewise, but on a k-mesh and with its symmetry kept. That widened the gap by 0.01 eV.", "At each structure's end our DFT code searched for a lower electronic state, with the net spin free. The atoms were held in that search, so it can miss a state that is lower only once they have moved. For the states that count it found none more than 0.03 eV lower.", "Last, this hybrid relaxed the defect straight from each supplied structure. At +3 and +2 that gave the state that counts, whose gain on relaxing is from there.", "With r²SCAN, VASP also relaxed the states that are stable or nearly so in a larger supercell, of 128 atoms whose images lie 12.0 Å apart, and corrected them likewise. That changed their energies by −0.06 eV at +3, −0.03 eV at +2, +0.10 eV at +1, +0.26 eV at 0 and +0.52 eV at −1. HSE06 wasn't run in that cell, and its energies at those charges are given the same changes. A still larger cell might move a level by up to as much again, either way. Any other charge takes the change of the nearest one that was repeated.", "As the Fermi level rises through the gap, the defect's charge goes from +3 to +2, then +1, then −1. (+3/+2) lies 0.80 eV above the valence-band top and 3.74 eV below the conduction-band bottom. (+2/+1) lies 1.54 eV above the valence-band top and 3.00 eV below the conduction-band bottom. (+1/−1) lies 3.18 eV above the valence-band top and 1.36 eV below the conduction-band bottom. It takes more than one electron at once, but there the charge 0 lies 0.03 eV higher, so near that a negative U isn't shown.", "Counting from the valence-band top, the study from r²SCAN's energies, in HSE06's gap of 4.53 eV on r²SCAN's structure, has (+3/+2) at 0.90 eV; (+2/+1) at 1.52 eV; (+1/0) at 3.11 eV; (0/−1) at 3.33 eV.", "At a charge of −1, it has 4 Al at 2.08 to 2.57 Å, 2 N at 2.30 to 2.52 Å and 1 In at 2.58 Å, and one N atom has moved 1.0 Å away from it. At a charge of +1, it has 1 N at 1.65 Å, and one Al atom has moved 0.9 Å away from it. At a charge of +2, with one unpaired electron and 75% of the atoms' spin on two N, it has 4 Al at 2.33 to 2.72 Å and 1 N at 2.81 Å, and one N atom has moved 2.8 Å away from it, and two N have formed a bond of 1.37 Å. At a charge of +3, with two unpaired electrons and 75% of the atoms' spin on two N, it has 4 Al at 2.32 to 2.75 Å and 1 N at 2.75 Å, and one N atom has moved 2.7 Å away from it, and two N have formed a bond of 1.28 Å.", "The defect's own relaxation in HSE06 gained 0.03 eV at +3, 0.03 eV at +2, 0.08 eV at +1, 0.01 eV at 0, 0.01 eV at −1, 0.02 eV at −2 and 0.01 eV at −3.", "The following capture's numbers are only for information, and aren't settled, since one of its two states isn't counted as stable. At a charge of −1 the defect can capture a hole from the valence-band top, which frees 3.15 eV. The atoms then move, by 2.0 amu^½ Å in mass-weighted distance, and give 0.93 eV to phonons, so the emission peaks at 2.21 eV. Of that relaxation, 0.23 eV is the correction for the cell's size, mostly for the ions' polarisation beyond it. The motion and its forces are only those within the cell. By the forces that set off that motion, the phonons' mean energy is 66 meV, and so the Huang–Rhys factor is 14. That makes the band 0.58 eV wide at half its height in the cold, and 0.63 eV at 300 K. The two states' parabolas cross 1.3 eV up, which is the classical barrier to capture without light. Any error in HSE06's gap passes into these energies. This capture is at the level (0/−1), 3.15 eV above the valence-band top and 1.39 eV below the conduction-band bottom. That isn't among the levels above, since the state at a charge of 0 misses being stable by 0.03 eV where it comes nearest. In that state, with one unpaired electron and 69% of the atoms' spin on one N and one Cl, it has 1 N at 2.06 Å and 3 Al at 2.11 to 2.44 Å, and one Al atom has moved 1.0 Å away from it.", "The study stops at a charge of +3, though the defect may have more electrons to lose. So a level may be missing where the Fermi level is low.", "HSE06 often makes so wide a gap too narrow, by a few tenths of an eV or, in the widest, by over 2 eV, so levels may lie further from one edge or both than is given, and one just inside the true gap may be missed.", "The search can miss holes that are trapped on separate anions, and the hybrid was given a further start for them only where its notes say so, on one choice of atoms. So a state with several holes may lie lower than any here, by some tenths of an eV or more, which would move or add levels on the valence band's side.", "At a charge of −1 the larger supercell changed the energy by far more than is usual, so the two cells may have relaxed to different structures, and the energies and levels there are less sure. The capture's numbers may then be far off, since its energy includes that change, and its relaxation is the first cell's."], "on DD-RSH-CAM": ["Our DFT code then relaxed the perfect cell and seven of the defect's structures in DD-RSH-CAM, on the same lattice. The perfect cell's atoms moved by up to 0.01 Å, which gained 0.01 eV, and the defect's structures were given the same moves beforehand. The valence-band top and the gap of 5.22 eV are DD-RSH-CAM's by our DFT code for the crystal's own cell, whose atoms were relaxed likewise, but on a k-mesh and with its symmetry kept. That widened the gap by 0.01 eV. DD-RSH-CAM's share of exact exchange falls from 100% at short range to 22% at long range, which is the inverse of the crystal's electronic permittivity, and is half way between at 0.3 Å.", "At each structure's end our DFT code searched for a lower electronic state, with the net spin free. The atoms were held in that search, so it can miss a state that is lower only once they have moved. For the states that count it found none more than 0.03 eV lower.", "Last, this hybrid relaxed the defect straight from each supplied structure. At +3 and +2 that gave the state that counts, whose gain on relaxing is from there.", "With r²SCAN, VASP also relaxed the states that are stable or nearly so in a larger supercell, of 128 atoms whose images lie 12.0 Å apart, and corrected them likewise. That changed their energies by −0.06 eV at +3, −0.03 eV at +2, +0.10 eV at +1, +0.26 eV at 0 and +0.52 eV at −1. DD-RSH-CAM wasn't run in that cell, and its energies at those charges are given the same changes. A still larger cell might move a level by up to as much again, either way. Any other charge takes the change of the nearest one that was repeated.", "As the Fermi level rises through the gap, the defect's charge goes from +3 to +2, then +1, then −1. (+3/+2) lies 1.41 eV above the valence-band top and 3.80 eV below the conduction-band bottom. (+2/+1) lies 2.24 eV above the valence-band top and 2.97 eV below the conduction-band bottom. (+1/−1) lies 3.74 eV above the valence-band top and 1.48 eV below the conduction-band bottom. It takes more than one electron at once, but there the charge 0 lies 0.02 eV higher, so near that a negative U isn't shown.", "Counting from the valence-band top, the study from r²SCAN's energies, in HSE06's gap of 4.5 eV, has (+3/+2) at 0.90 eV; (+2/+1) at 1.52 eV; (+1/0) at 3.11 eV; (0/−1) at 3.33 eV. That puts (+3/+2) 3.63 eV, (+2/+1) 3.01 eV, (+1/0) 1.42 eV and (0/−1) 1.20 eV below HSE06's conduction-band bottom.", "At a charge of −1, it has 4 Al at 2.08 to 2.57 Å, 2 N at 2.30 to 2.52 Å and 1 In at 2.57 Å, and one N atom has moved 1.0 Å away from it. At a charge of +1, it has 1 N at 1.65 Å, and one Al atom has moved 0.9 Å away from it. At a charge of +2, with one unpaired electron and 78% of the atoms' spin on two N, it has 4 Al at 2.34 to 2.74 Å and 1 N at 2.82 Å, and one N atom has moved 2.8 Å away from it, and two N have formed a bond of 1.37 Å. At a charge of +3, with two unpaired electrons and 77% of the atoms' spin on two N, it has 4 Al at 2.32 to 2.77 Å and 1 N at 2.77 Å, and one N atom has moved 2.8 Å away from it, and two N have formed a bond of 1.27 Å.", "The defect's own relaxation in DD-RSH-CAM gained 0.04 eV at +3, 0.04 eV at +2, 0.13 eV at +1, 0.01 eV at 0, 0.01 eV at −1, 0.02 eV at −2 and 0.02 eV at −3.", "The following capture's numbers are only for information, and aren't settled, since one of its two states isn't counted as stable. At a charge of −1 the defect can capture a hole from the valence-band top, which frees 3.72 eV. The atoms then move, by 2.1 amu^½ Å in mass-weighted distance, and give 0.99 eV to phonons, so the emission peaks at 2.73 eV. Of that relaxation, 0.23 eV is the correction for the cell's size, mostly for the ions' polarisation beyond it. The motion and its forces are only those within the cell. By the forces that set off that motion, the phonons' mean energy is 68 meV, and so the Huang–Rhys factor is 15. That makes the band 0.61 eV wide at half its height in the cold, and 0.66 eV at 300 K. The two states' parabolas cross 1.9 eV up, which is the classical barrier to capture without light. Any error in DD-RSH-CAM's gap passes into these energies. This capture is at the level (0/−1), 3.72 eV above the valence-band top and 1.49 eV below the conduction-band bottom. That isn't among the levels above, since the state at a charge of 0 misses being stable by 0.02 eV where it comes nearest. In that state, with one unpaired electron and 51% of the atoms' spin on one N, it has 1 N at 2.06 Å and 3 Al at 2.11 to 2.43 Å, and one Al atom has moved 1.0 Å away from it.", "The study stops at a charge of +3, though the defect may have more electrons to lose. So a level may be missing where the Fermi level is low.", "The search can miss holes that are trapped on separate anions, and the hybrid was given a further start for them only where its notes say so, on one choice of atoms. So a state with several holes may lie lower than any here, by some tenths of an eV or more, which would move or add levels on the valence band's side.", "At a charge of −1 the larger supercell changed the energy by far more than is usual, so the two cells may have relaxed to different structures, and the energies and levels there are less sure. The capture's numbers may then be far off, since its energy includes that change, and its relaxation is the first cell's."]}, "run_times": ["HSE06 single point, with a search for lower states, in our DFT code, 2 runs (64 to 65 atoms): 89 to 230 s each on 8 vCPUs (AMD EPYC, Intel Xeon).", "HSE06 relaxation, with a search for lower states, in our DFT code, 6 runs (64 to 65 atoms): 68 to 456 s each on 8 vCPUs (AMD EPYC, Intel Xeon).", "HSE06 band edges of the host in our DFT code (16 atoms): 20 s on 16 vCPUs (AMD EPYC).", "HSE06 relaxation of the host's own cell in our DFT code (16 atoms): 82 s on 8 vCPUs (Intel Xeon).", "HSE06 band edges of the host in our DFT code (16 atoms): 69 s on 8 vCPUs (Intel Xeon).", "DD-RSH-CAM single point, with a search for lower states, in our DFT code, 2 runs (64 to 65 atoms): 201 to 493 s each on 8 vCPUs (AMD EPYC, Intel Xeon).", "DD-RSH-CAM relaxation, with a search for lower states, in our DFT code, 6 runs (64 to 65 atoms): 85 to 665 s each on 8 vCPUs (AMD EPYC, Intel Xeon).", "DD-RSH-CAM band edges of the host in our DFT code (16 atoms): 29 s on 16 vCPUs (AMD EPYC).", "DD-RSH-CAM relaxation of the host's own cell in our DFT code (16 atoms): 123 s on 8 vCPUs (Intel Xeon).", "DD-RSH-CAM band edges of the host in our DFT code (16 atoms): 55 s on 8 vCPUs (Intel Xeon).", "HSE06 relaxation, with a search for lower states, in our DFT code, 2 runs (65 atoms): 18 to 19 s each on one H100.", "DD-RSH-CAM relaxation, with a search for lower states, in our DFT code, 2 runs (65 atoms): 23 to 26 s each on one H100.", "HSE06 single point of a reference in our DFT code (2 atoms): 6 s on 8 vCPUs (AMD EPYC).", "r²SCAN single point, with a search for lower states, in our DFT code, 6 runs (64 to 65 atoms): 17 to 108 s each on 8 vCPUs (AMD EPYC, AMD EPYC 9755, Intel Xeon).", "r²SCAN single point of a reference in our DFT code (2 atoms): 5 s on 8 vCPUs (AMD EPYC).", "G₀W₀ of the host in our DFT code (16 atoms): 14 s on 16 vCPUs (AMD EPYC).", "G₀W₀ of a doped supercell in our DFT code, 2 runs (65 atoms): 29 to 79 s each on 16 vCPUs (AMD EPYC, Intel Xeon)."]}